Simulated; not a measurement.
{"subject": "Ge with O on 0.781% of the Ge sites (3.4×10²⁰ cm⁻³)", "series": ["Dopants on 0.781% of the Ge sites of Ge (3.4×10²⁰ cm⁻³)", "O in Ge"], "host": {"name": "Ge", "space_group": "Fd-3m", "conventional_vectors_ang": {"a": [5.676, 0.0, 0.0], "b": [0.0, 5.676, 0.0], "c": [0.0, 0.0, 5.676]}, "about": "Its lattice was relaxed beforehand in our DFT code, with r²SCAN. Its conduction edge is taken at L, whose valleys hold nearly all of its electrons, though at this lattice most of these methods put the valley at Γ a little lower.", "conduction_edge_at": "L", "valence_edge_at": "Γ"}, "cell": {"about": "One neutral dopant in a periodic cell with the undoped lattice, so the dopants form an ordered array, all of them substitutional, with no pairs, clusters or compensating defects. It doesn't show whether so much can be dissolved, or how much of it would be active in a real sample. In particular, one neutral dopant can't form a negative DX centre by taking another's electron.", "formula": "Ge127O", "nearest_dopants_apart_ang": 16.1, "vectors_ang": [[0.0, 11.353, 11.353], [11.353, 0.0, 11.353], [11.353, 11.353, 0.0]]}, "structure": {"method": "r²SCAN in VASP 6.6.1 (our patched build), on a k-mesh of 3×3×3, through Γ, with our own optimiser. PBEsol first relaxed 6 starts with no symmetry in a cell of 64 atoms: the dopant on its site, with its neighbours moved out or in, with a bond broken in either of two ways, and shaken. r²SCAN then relaxed the lowest few there, each with the symmetry that it nearly had, and the best once more with no symmetry and a bond stretched. The lowest, and up to three others that might be lower at this concentration, were then relaxed in this cell. A form with less symmetry is taken only if it's lower by about 0.03 eV. In r²SCAN, a dopant whose valence differs from the replaced atom's began with a moment, and unless one is given lost it, or was lower without it. A hybrid's own relaxation, which wasn't run, might trap a carrier that this leaves free. This form came from a further start in r²SCAN, with one or two bonds broken and no moment.", "known_error": "The search can miss a lower form for a dopant with two or more spare electrons. ", "site": "Ge site, beside 4 Ge", "point_group": "mm2", "keeps_the_site's_symmetry": false, "dopant's_move_ang": 0.97, "bonds_ang": ["Ge 1.854", "Ge 1.854", "Ge 2.944", "Ge 2.944"], "the_replaced_atom's_bonds_ang": ["Ge 2.458", "Ge 2.458", "Ge 2.458", "Ge 2.458"], "atoms_near_the_dopant_ang": ["O 0.000 0.000 0.000", "Ge -0.622 1.235 1.235", "Ge -0.622 -1.235 -1.235", "Ge 2.429 -1.176 1.176", "Ge 2.429 1.176 -1.177", "Ge -1.943 2.849 -0.048", "Ge -1.943 -2.849 0.048", "Ge -1.943 0.048 -2.849", "Ge -1.943 -0.048 2.849", "Ge 0.946 2.686 2.686", "Ge 0.946 -2.686 -2.686", "Ge 1.031 -2.690 2.690", "Ge 1.031 2.690 -2.690", "Ge -3.381 1.449 -1.448", "Ge -3.381 -1.449 1.449"], "other_forms": [{"energy_over_it_eV": 0.08, "site": "Ge site, beside 4 Ge", "point_group": "3m", "keeps_the_site's_symmetry": false, "dopant's_move_ang": 0.82, "bonds_ang": ["Ge 2.042", "Ge 2.042", "Ge 2.042", "Ge 3.084"]}, {"energy_over_it_eV": 0.32, "site": "Ge site, beside 4 Ge", "point_group": "-43m", "keeps_the_site's_symmetry": true, "dopant's_move_ang": 0.0, "bonds_ang": ["Ge 2.231", "Ge 2.231", "Ge 2.231", "Ge 2.231"]}], "notes": ["Another site or form lies close, and the other methods might prefer it."]}, "lattice_strain": {"method": "r²SCAN in VASP 6.6.1 (our patched build): the doped cell's stress, less the undoped cell's and corrected for the plane waves' cutoff and the forces left on its atoms, over the host's stiffness. This is the strain that would free the cell, to first order, averaged over the dopant's orientations. It includes the free carriers' own effect. The bands below are at the undoped lattice, and the gap's further change is the undoped host's under this strain, in r²SCAN.", "known_error": "Against measured lattices, for 17 dopants in Si, Ge, diamond, GaAs, GaSb and two oxides, the median error in the strain over the dopants' density was 0.25 Å³, or 9%, with every sign right, which passed our check. In those oxides, Nb's in SrTiO₃ was 1% too large, and Sn's in In₂O₃ 37% too small. It has no layered host.", "mean_linear_strain_percent": -0.137, "linear_strain_over_the_dopants'_density_ang3": -4.0, "gap's_further_change_eV": 0.014}, "bands": {"method": "Each method is a self-consistent run in VASP 6.6.1 (our patched build) on the structure above, with a Gaussian smearing of 0.08 eV and no spin–orbit coupling. Our own script unfolds its orbitals by projecting them on the host's Bloch states. A doped cell's band edge is where most of the weight of the host's edge state has gone, so the dopant's own states may lie in the gap beyond it. Where the dopant splits degenerate states, an edge or valley is the mean of those that fold onto one k-point of the cell. Changes are from the same cell with no dopant, and an edge's own shift is against the mean potential at the cores of the host's atoms beyond the dopant's neighbours. A share on an atom is that of the weight within all the atoms' spheres. Carriers count as free where over half of their orbital (or 35%, if that gives a whole number of them) lies on the host's few states nearest the edge, or nearly all on its nearest dozen, and the edge itself holds some. Two filled orbitals that share one such state evenly count as one. The plane waves reach 430 eV, with the PAW files Ge_GW and O_GW. The array folds host states near the valence edge onto each other, and the dopant's self-consistent potential mixes them. The scattering potential is the root-mean-square matrix element between those that first become nearly level, about 0.28 eV from the edge and 0.48 Å⁻¹ apart, times the cell's volume. Where a second band is nearly level at the same wavevector, the mean includes the element with it too, which may be zero by symmetry. In the Born approximation the rate of scattering between them goes as its square. It isn't a mobility, and says nothing of scattering between other states. It's left out where the dopant mixes them strongly with further levels. Levels are from the doped cell's valence edge, and their ranges are over the k-points that were run. The dopant's own are the states with over a quarter of their weight on it, within the energies that were looked at. For these levels, an edge that isn't well defined is taken as the undoped cell's, aligned by the potential at the cores, or, in a cell with no free carriers or partly filled band, as its lowest empty level, if that is higher.", "known_error": "Which of a dopant's carriers are bound, and its own levels, weren't checked against measurements, and one dopant in a cell can't be a mixture of charge states. Mo on 6.25% of In₂O₃'s In sites has no free electrons here in HSE06, though measured Mo-doped films have 2 to 5×10²⁰ cm⁻³. In our tests on F in ZnO and Al in Si, a cutoff of 620 eV with finer grids moved the meta-GGAs' change of gap, Fermi level and mass by at most 1%. For Al in 54 atoms of Si, a finer k-mesh moved HSE06's by 3%, 1% and under 1%. The array's shape matters. For 147 dopants in two shapes of cell, scaled to one concentration, r²SCAN's change of gap differed by a median of 0.012 eV (28% of it), and for one in ten by over 0.04 eV, or more than its own size.", "r²SCAN, a meta-GGA": {"k_mesh": "3×3×3, through Γ", "spin": "It was run without spin.", "outcome": "The dopant mixes so strongly with the host's valence band that its holes are neither clearly free nor clearly bound, so they are given no number, Fermi level or mass.", "undoped_gap_eV": 0.448, "conduction_edge": {"shift_eV": 0.03, "weight_kept_percent": 86, "on_the_dopant_percent": 0.2, "split_between": [{"shift_eV": -0.096, "weight_percent": 21}, {"shift_eV": -0.024, "weight_percent": 10}, {"shift_eV": 0.034, "weight_percent": 25}, {"shift_eV": 0.095, "weight_percent": 36}]}, "valence_edge": {"note": "It isn't well defined, since the dopant spreads its weight over levels that lie well apart.", "split_between": [{"shift_eV": -0.166, "weight_percent": 18}, {"shift_eV": -0.073, "weight_percent": 31}, {"shift_eV": -0.023, "weight_percent": 29}, {"shift_eV": 0.327, "weight_percent": 15}]}, "gap_between_the_cell's_filled_and_empty_bands_at_the_k_points_run_eV": -0.079, "next_valleys": [{"band": "conduction", "at": "Γ", "from_the_edge_when_undoped_eV": -0.061, "change_eV": 0.004}, {"band": "conduction", "at": "0.81 of the way from Γ to X", "from_the_edge_when_undoped_eV": 0.345, "change_eV": 0.027}], "impurity_bands_in_the_gap": [{"mean_eV": 0.15, "range_eV": [-0.1, 0.4], "filled_percent": 5, "on_the_dopant_percent": 3, "on_its_neighbours_percent": 34, "can_hold_electrons": 2}], "energies_looked_at_eV": [-1.1, 2.3], "notes": ["The cell's own gap is negative, as its filled and empty bands overlap.", "In this method the undoped conduction band has another state 0.06 eV further into the gap than the edge that is followed, and so a narrower gap than is given."]}, "TASK, a meta-GGA made for band gaps": {"k_mesh": "3×3×3, through Γ", "spin": "It was run without spin.", "outcome": "The dopant mixes so strongly with the host's valence band that its holes are neither clearly free nor clearly bound, so they are given no number, Fermi level or mass.", "undoped_gap_eV": 0.786, "conduction_edge": {"shift_eV": 0.022, "weight_kept_percent": 89, "on_the_dopant_percent": 0.2, "split_between": [{"shift_eV": -0.144, "weight_percent": 13}, {"shift_eV": -0.034, "weight_percent": 9}, {"shift_eV": 0.036, "weight_percent": 25}, {"shift_eV": 0.079, "weight_percent": 42}]}, "valence_edge": {"note": "It isn't well defined, since the dopant spreads its weight over levels that lie well apart.", "split_between": [{"shift_eV": -0.17, "weight_percent": 19}, {"shift_eV": -0.078, "weight_percent": 31}, {"shift_eV": -0.009, "weight_percent": 31}, {"shift_eV": 0.409, "weight_percent": 13}]}, "gap_between_the_cell's_filled_and_empty_bands_at_the_k_points_run_eV": -0.028, "next_valleys": [{"band": "conduction", "at": "Γ", "from_the_edge_when_undoped_eV": -0.077, "change_eV": -0.003}, {"band": "conduction", "at": "0.81 of the way from Γ to X", "from_the_edge_when_undoped_eV": 0.439, "change_eV": 0.016}], "impurity_bands_in_the_gap": [{"mean_eV": 0.21, "range_eV": [-0.04, 0.46], "filled_percent": 3, "on_the_dopant_percent": 3, "on_its_neighbours_percent": 37, "can_hold_electrons": 2}], "energies_looked_at_eV": [-1.2, 2.6], "notes": ["The cell's own gap is negative, as its filled and empty bands overlap.", "In this method the undoped conduction band has another state 0.08 eV further into the gap than the edge that is followed, and so a narrower gap than is given."]}, "LAK, a meta-GGA made for gaps and bonding": {"k_mesh": "3×3×3, through Γ", "spin": "It was run without spin.", "outcome": "The dopant mixes so strongly with the host's valence band that its holes are neither clearly free nor clearly bound, so they are given no number, Fermi level or mass.", "undoped_gap_eV": 0.754, "gap_change_eV": 0.085, "conduction_edge": {"shift_eV": 0.022, "weight_kept_percent": 89, "on_the_dopant_percent": 0.3, "split_between": [{"shift_eV": -0.108, "weight_percent": 18}, {"shift_eV": 0.033, "weight_percent": 36}, {"shift_eV": 0.076, "weight_percent": 36}]}, "valence_edge": {"shift_eV": -0.062, "weight_kept_percent": 83, "on_the_dopant_percent": 0.7, "split_between": [{"shift_eV": -0.132, "weight_percent": 21}, {"shift_eV": -0.069, "weight_percent": 31}, {"shift_eV": -0.008, "weight_percent": 31}, {"shift_eV": 0.431, "weight_percent": 11}]}, "gap_between_the_cell's_filled_and_empty_bands_at_the_k_points_run_eV": 0.043, "next_valleys": [{"band": "conduction", "at": "Γ", "from_the_edge_when_undoped_eV": 0.032, "change_eV": -0.021}, {"band": "conduction", "at": "0.81 of the way from Γ to X", "from_the_edge_when_undoped_eV": 0.3, "change_eV": 0.029}], "scattering_potential_for_holes_eV_ang3": 82.0, "impurity_bands_in_the_gap": [{"mean_eV": 0.32, "range_eV": [0.1, 0.56], "filled_percent": 1, "on_the_dopant_percent": 3, "on_its_neighbours_percent": 39, "can_hold_electrons": 2}], "energies_looked_at_eV": [-1.0, 2.6], "notes": ["The cell's own gap is narrower than that between these edges, since other states lie between them."]}, "no_result": {"HSE06": "It wasn't run in this cell."}}, "run_times": ["PBEsol relaxation of a doped cell in VASP, 6 runs (64 atoms): 266 to 358 s each on 8 vCPUs (AMD EPYC).", "r²SCAN relaxation of a doped cell in VASP, 10 runs (64 to 128 atoms): 308 to 5,908 s each on 32 vCPUs (AMD EPYC, Intel Xeon).", "r²SCAN bands of the doped cell in VASP (128 atoms): 3,372 s on 32 vCPUs (AMD EPYC).", "r²SCAN bands of the undoped cell in VASP (128 atoms): 2,575 s on 32 vCPUs (AMD EPYC).", "TASK bands of the doped cell in VASP (128 atoms): 2,775 s on 32 vCPUs (Intel Xeon).", "TASK bands of the undoped cell in VASP (128 atoms): 2,008 s on 32 vCPUs (AMD EPYC).", "LAK bands of the doped cell in VASP (128 atoms): 4,442 s on 32 vCPUs (AMD EPYC).", "LAK bands of the undoped cell in VASP (128 atoms): 1,547 s on 32 vCPUs (Intel Xeon).", "r²SCAN stress of the doped cell in VASP (128 atoms): 8,956 s on 32 vCPUs (Intel Xeon).", "r²SCAN stress of the undoped cell in VASP (128 atoms): 1,767 s on 32 vCPUs (AMD EPYC)."]}